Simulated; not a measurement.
{"formula": "AgNiF2", "space_group": "R-3m", "property": "orbital make-up of the electronic states", "method": {"name": "r²SCAN+U+rVV10 (U = 2.4 eV on Ni), with Löwdin's projections of the states", "program": "our DFT code", "known_error": "In our tests on eleven compounds of Cr to Ni, VASP's U, which acts on other orbitals than our DFT code's, gave the d states 1 to 9 points more of the valence edge, in one made the lowest empty state another band's, and moved the d states' centre up by up to 0.4 eV and the anion's p down by up to 0.6 in the five where those were compared, while another choice of orbitals often changes a share by 10 to 60% of itself."}, "notes": ["Our DFT code projects the states on free atoms' orbitals, made orthogonal by Löwdin's method, and our own script averages over energy, so counts and shares are approximate.", "A shell's centre is the mean energy of the middle 80% of its filled states, over all its element's atoms, and its marks are the means around their 10% and 90% points. Its count includes its share of the bonds, so a formally empty shell has one too.", "What a shell has below the lowest energy that is counted, as in the 2s bands of N, O and F, is left out, so its count can be short.", "Energies are from the Fermi level, and states are counted down to −12 eV. A shell may have gaps between its marks, so its centre is a mean and needn't be a level. Weight in a distant band can pull a mark far out, and the centre too.", "The U lowers the filled states of the shell that it acts on and raises the empty ones, so these figures depend on its size.", "Densities of states are of both spins, and are converged to about 5%, except beside narrow peaks and in dips. Those at the Fermi level are averaged over about 0.1 eV, so beside a steep edge they take in its tail.", "The remaining notes are on the crystal's structure and ground state.", "r²SCAN+U+rVV10 can choose the wrong magnetic order, or give one to a crystal that really has none."], "caution": "Some of these results are doubtful; see the notes after them.", "values": {"filled_shells": {"Ag 4d": {"electrons_per_atom": 9.9, "centre_eV": -3.79, "lower_mark_eV": -4.8, "upper_mark_eV": -3.0}, "Ni 3d": {"electrons_per_atom": 8.2, "centre_eV": -6.19, "lower_mark_eV": -9.6, "upper_mark_eV": -4.9}, "F 2p": {"electrons_per_atom": 5.7, "centre_eV": -8.02, "lower_mark_eV": -9.8, "upper_mark_eV": -5.4}}, "states_at_the_fermi_level_per_eV_per_atom": 0.072, "mean_states_per_eV_per_atom_in_ranges_from_the_fermi_level": {"−1.5 to 0 eV": 0.07, "−0.3 to 0 eV": 0.069, "0 to 0.3 eV": 0.078, "0 to 1.5 eV": 0.41}, "shares_at_the_fermi_level_percent": {"Ag 4d": 7, "Ni 3d": 7, "F 2p": 1, "the rest": 85}, "states_at_the_fermi_level_per_eV_per_atom_of_its_element": {"Ag 4d": 0.02, "Ni 3d": 0.02, "F 2p": 0.001}}, "structure": {"cell": {"a": 2.943, "c": 24.058}, "sites": [["Ag", "3a", 0, 0, 0], ["Ni", "3b", 0, 0, 0.5], ["F", "6c", 0, 0, 0.1236]], "relaxed_in": "r²SCAN+U+rVV10 (U = 2.4 eV on Ni)", "starting_structure": "a calculated one from the Alexandria database"}, "ground_state": {"method": "r²SCAN+U+rVV10", "program": "our DFT code", "energy_above_hull_meV_per_atom": 293, "magnetic_order": "ferromagnetic", "kind_of_order_is_decided_in_this_method": false}, "notes_on_the_results": {"notes": ["Within 1.5 eV of the Fermi level the density of states, per eV and atom and averaged over about 0.1 eV, is highest (1.51) at +0.75 eV. It stays above half of that from +0.53 to +0.88 eV. Within 1.5 eV of the Fermi level it is lowest (0.068) at −0.40 eV.", "The rest of the states lies in shells that aren't named, such as most elements' outer s, or in no orbital, as between the atoms. At the Fermi level it is so large that the named shells are a poor description. Most metals' empty p shells aren't projected on, so their neighbours' counts and shares take in part of that weight.", "The remaining notes are on the crystal's structure and ground state.", "The magnetic order is undecided, since the lowest states are too close to rank with confidence.", "The electrons with a U may settle in several states, and this is the lowest that a search found in this cell.", "The crystal comes out as a metal with its U, which suits insulators: a U favours moments, and an order of charges or orbitals that would open a gap can be missed."]}, "run_times": {"this_property": ["Our DFT code, r²SCAN+U+rVV10 single point with density of states (4 atoms, 14×14×14 k-mesh, 26×26×26 k-mesh for the density of states, spin-polarised): 63 s on 16 vCPUs (Intel Xeon)."]}}